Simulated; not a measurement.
{"formula": "KBeInF6", "space_group": "P2_1/m", "property": "refractive index and optical absorption", "method": {"name": "r²SCAN by independent particles, moved to HSE06's gap, without excitons, local fields, phonons or spin–orbit coupling", "program": "dft", "known_error": "In our tests on 54 crystals with direct gaps over 1.2 eV, it missed the refractive index measured below the gap by 3% on average, while Abbe numbers were about a quarter too high, and absorption near the edge was often only half the measured."}, "notes": ["The onsets rest on HSE06's gap, which is too narrow in such halides, and leave out excitons, which lower a real edge and so take back part of that error. In our tests on five, that gap lay from 1.5 eV under the measured edge of absorption to 0.3 above it.", "The remaining notes are on the crystal's structure and ground state.", "The gap of a halide in r²SCAN is typically 25 to 35% too narrow, by our tests."], "values": {"refractive_index_at_long_wavelengths": 1.46, "electronic_permittivity": 2.14, "refractive_index_at_589_nm": 1.47, "refractive_index_at_589_nm_by_polarisation": {"at 38° from a": 1.46, "at 15° from c": 1.47, "along b": 1.48}, "birefringence_at_long_wavelengths": 0.013, "birefringence_at_589_nm": 0.013, "abbe_number": 97, "onset_of_direct_absorption_at_1_per_μm_eV": 7.67, "onset_above_band_gap_eV": 0.26, "onset_of_direct_absorption_at_10_per_μm_eV": 7.99, "direct_absorption_at_589_nm_per_μm": 0, "efficiency_of_an_ideal_solar_cell_0.5_μm_thick_by_direct_absorption_percent": 0.0}, "structure": {"cell": {"a": 6.401, "b": 5.564, "c": 6.676, "beta": 112.72}, "sites": [["K", "2e", 0.0611, 0.25, 0.203], ["Be", "2e", 0.764, 0.25, 0.5384], ["In", "2e", 0.3956, 0.25, 0.8235], ["F", "2e", 0.5449, 0.25, 0.5787], ["F", "2e", 0.9756, 0.25, 0.7514], ["F", "4f", 0.2258, 0.5253, 0.5989], ["F", "4f", 0.3274, 0.0024, 0.0403]], "relaxed_in": "r²SCAN", "starting_structure": "a guess, made by putting other elements into another crystal's structure, and relaxing or resizing it with learned potentials"}, "ground_state": {"method": "r²SCAN", "program": "dft", "energy_above_hull_meV_per_atom": 0, "magnetic_order": "none"}, "notes_on_the_results": {"notes": ["Every transition is moved up by 1.45 eV, which makes the least direct gap 7.53 eV, as in HSE06. The band gap in HSE06 is 7.41 eV, and without phonons nothing is absorbed between the two.", "The transition across r²SCAN's least direct gap, at Γ, is weak: its Kane energy 2|p|²/m is 0.09 eV, as a mean over polarisations. That is summed over the 2 transitions within about 0.03 eV of the lowest. The first transition at that point whose mean Kane energy is 1 eV or more lies 0.15 eV higher.", "Some polarisation reaches 1 per μm at 7.65 eV, and at 7.86 eV all of them do, a spread of 0.22 eV. The first polarisation lies at 8° from a and the last nearly perpendicular to the ab plane, 90° apart.", "Up to 15 eV, the mean ε₂, smoothed by 0.1 eV, has peaks of 1.1 at 8.6 eV, 0.59 at 11.2 eV, 1.4 at 12.6 eV and 1.7 at 14.3 eV."]}, "run_times": {"this_property": ["HSE06 single point with band energies (18 atoms, 24 k-points, bands at 5 k-points): 14 s on 16 vCPUs (Intel Xeon).", "r²SCAN single point with independent-particle optics (18 atoms, 72 k-points, 36-point k-mesh for the optics, 119 bands, k·p interpolation between the k-points): 68 s on 4 vCPUs (Intel Xeon).", "r²SCAN single point with independent-particle optics (18 atoms, 72 k-points, 1 k-point for the optics, 35 empty bands): 19 s on 4 vCPUs (Intel Xeon).", "Together these used 9.5 vCPU-minutes."]}}